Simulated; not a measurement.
{"formula": "Gd3(SeO3)4F", "space_group": "P6_3mc", "property": "effective masses", "method": {"name": "r²SCAN without spin–orbit coupling or phonons, as the bare bands' conductivity masses, averaged over each edge's carriers at 300 K", "program": "The DFT code and BoltzTraP2 26.3.1"}, "notes": ["A carrier's mass is the harmonic mean over directions.", "The distance to the next band is the least at one k-point, among the states within 0.1 eV of the edge.", "A density-of-states mass is that of one band with both spins which would hold as many carriers.", "Spin–orbit coupling on its heavy atoms can change the masses markedly.", "The moments are held in their order, which a real crystal may have lost at 300 K. Another order, even of nearly the same energy, can halve or double a heavy mass.", "Coordinates of k are in the reciprocal axes of the conventional cell.", "The remaining notes are on the crystal's structure and ground state.", "The gap in r²SCAN is typically 20 to 30% too narrow, by our tests.", "r²SCAN can choose the wrong magnetic order, or give one to a crystal that really has none."], "caution": "Some of these results are doubtful; see the notes after them.", "values": {"electron_mass_mₑ": 9.9, "electron_masses_by_direction_mₑ": {"in the ab plane": 7.7, "along c": 24}, "electron_density_of_states_mass_mₑ": 5.9, "effective_density_of_conduction_states_at_300_K_per_cm3": 3.6e+20, "conduction_bottom_at": "near k = (0, 0, 0.42)", "distance_to_the_next_conduction_band_of_its_spin_eV": 0.0, "distance_to_the_conduction_bottom_of_the_other_spin_eV": 0.14, "hole_mass_mₑ": 3.0, "hole_masses_by_direction_mₑ": {"in the ab plane": 2.7, "along c": 4.1}, "hole_density_of_states_mass_mₑ": 1.9, "effective_density_of_valence_states_at_300_K_per_cm3": 6.7e+19, "valence_top_at": "Γ", "distance_to_the_next_valence_band_of_its_spin_eV": 0.04, "distance_to_the_valence_top_of_the_other_spin_eV": 0.05}, "structure": {"cell": {"a": 10.463, "c": 6.916}, "sites": [["Gd", "6c", 0.4624, 0.5376, 0], ["Se", "2b", "1/3", "2/3", 0.4334], ["Se", "6c", 0.1556, 0.8444, 0.769], ["O", "6c", 0.1831, 0.8169, 0.004], ["O", "6c", 0.4177, 0.5823, 0.3224], ["O", "12d", 0.0821, 0.4156, 0.697], ["F", "2b", "1/3", "2/3", 0.9517]], "relaxed_in": "r²SCAN", "starting_structure": "a calculated one from the Materials Project"}, "ground_state": {"method": "r²SCAN", "program": "dft", "energy_above_hull_meV_per_atom": 0, "magnetic_order": "ferromagnetic", "kind_of_order_is_decided_in_this_method": false}, "notes_on_the_results": {"notes": ["HSE06 puts the conduction bottom near k = (0, 0, 0.33), so the electrons' masses may differ from these.", "HSE06 puts the valence top at K, so the holes' masses may differ from these.", "The conduction bottom may be gadolinium's empty 4f level, as it chiefly was in 13 of the 29 crystals with Gd and a gap over 4 eV whose edges we analysed. The electrons' masses then depend strongly on where that level falls, and in one repeat a second code's was nearly three times as heavy.", "The remaining notes are on the crystal's structure and ground state.", "The magnetic order is undecided, since the lowest states are too close to rank with confidence."], "on_the_method": {"known_error": "We have no test on magnets or on bands as narrow as its electrons' and holes', whose masses depend strongly on the functional, and whose real carriers often hop as small polarons."}}, "run_times": {"this_property": ["r²SCAN single point with band energies, 8 runs (40 atoms, 96 k-points, spin-polarised): from 48 s (bands at 15 k-points) to 5.9 min (bands at 160 k-points) on 16 vCPUs (AMD EPYC), summing to 28 min.", "BoltzTraP2, band interpolation and Boltzmann transport (40 atoms, 66 bands, 79 irreducible k-points): 11 s on 4 vCPUs (Intel Xeon).", "Together these used 7.6 vCPU-hours."]}}